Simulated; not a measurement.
{"formula": "CsZn2HP2O8", "space_group": "Cmce", "property": "surface energy and band edges", "of": {"face": "(1 1 0)", "termination": "O (out of PO), with O at 0.91 Å, P (out of PO) at 1.28 Å and O at 1.83 Å beneath it as cut"}, "method": {"name": "r²SCAN on a slab, with HSE06 for the band edges that are marked so", "program": "dft", "known_error": "In our tests on ten faces, ionisation energies were on average 0.4 eV off in HSE06 and 0.8 in r²SCAN, and up to 1.1 and 1.7 too low (MgO), and seven faces' affinities 0.3 and 0.4 eV off on average, and up to 0.9 and 1.2; the surface energy is untested."}, "notes": ["The band edges are the crystal's own, and leave out the face's states in the gap.", "The cut isn't flat, but goes round some atoms.", "The cut breaks 5.9 Cs–O (3.26 Å) and 5.9 Zn–O (1.93 to 1.97 Å) bonds per nm², besides 5.9 Cs–O (3.50 Å) contacts, for the two new faces together.", "The slab is bare and stoichiometric. A learned potential (PET-OMat) chose its cut and starting positions, from which r²SCAN relaxed it, with its middle held. A reconstruction may have been missed.", "The remaining notes are on the crystal's structure and ground state.", "The gap in r²SCAN is typically 20 to 30% too narrow, by our tests."], "caution": "Some of these results are doubtful; see the notes after them.", "values": {"surface_energy_J_per_m2": 0.53, "ionisation_energy_eV": 7.71, "electron_affinity_eV": 3.0, "ionisation_energy_hse06_eV": 8.64, "electron_affinity_hse06_eV": 2.61, "gap_at_face_eV": 4.29, "filled_surface_states_above_valence_top_eV": 0.42, "tensile_surface_stress_averaged_over_directions_N_per_m": 0.3, "outer_atoms_move_out_from_slab_middle_A": {"O": -0.76}}, "structure": {"cell": {"a": 6.572, "b": 15.94, "c": 7.806}, "sites": [["Cs", "4a", 0, 0, 0], ["Zn", "8e", 0.25, 0.2325, 0.25], ["H", "4b", 0.5, 0, 0], ["P", "8f", 0, 0.1426, 0.5416], ["O", "8f", 0, 0.0522, 0.611], ["O", "8f", 0, 0.203, 0.7016], ["O", "16g", 0.1946, 0.1585, 0.4397]], "relaxed_in": "r²SCAN", "starting_structure": "a calculated one from the Materials Project", "slab": {"atoms": 84, "thickness_A": 18.2, "surface_cell": {"a": 7.81, "b": 8.62, "gamma": 90.0}}}, "ground_state": {"method": "r²SCAN", "program": "dft", "energy_above_hull_meV_per_atom": 0, "magnetic_order": "none"}, "notes_on_the_results": {"notes": ["Relaxing moves O atoms by up to 1.4 Å, so the values are of a face that has rearranged, and may no longer end as it was cut."]}, "run_times": {"this_property": ["The learned potential PET-OMat, first guess at the structure, which DFT may not use (28 atoms): 8 s on 4 vCPUs (Intel Xeon).", "The learned potential PET-OMat, screening and relaxations of candidate slabs, 4 runs: from 2.7 min (at most 128 atoms, 1 face) to 22 min (at most 128 atoms, 12 faces) on 16 vCPUs (AMD EPYC), summing to 38 min.", "r²SCAN relaxation in a fixed cell, 6 runs (cell with vacuum): from 40 s (56 atoms, 6 k-points, 8 steps) to 2.8 min (140 atoms, 4 k-points, 8 steps) on 16 vCPUs (AMD EPYC), summing to 7.7 min.", "r²SCAN single point, 10 runs (cell with vacuum): from 14 s (56 atoms, 4 k-points) to 1.7 min (140 atoms, 6 k-points) on 16 vCPUs (AMD EPYC), summing to 7.0 min.", "r²SCAN single point, 3 runs (28 atoms): from 12 s (48 k-points) to 21 s (36 k-points) on 4 vCPUs (AMD EPYC), summing to 47 s.", "r²SCAN single point with band energies, 3 runs (cell with vacuum): from 79 s (84 atoms, 9 k-points, bands at 16 k-points) to 3.5 min (140 atoms, 6 k-points, bands at 17 k-points) on 16 vCPUs (AMD EPYC), summing to 7.0 min.", "r²SCAN single point with band energies, 2 runs (28 atoms, bands at 1 k-point): 13 s (3×3×3 k-mesh) and 16 s (36 k-points) on 4 vCPUs (AMD EPYC).", "HSE06 single point with band energies (28 atoms, 3×3×3 k-mesh, bands at 1 k-point): 21 s on 16 vCPUs (AMD EPYC).", "HSE06 single point, 3 runs (4 k-points, cell with vacuum): from 50 s (56 atoms) to 1.9 min (84 atoms) on 16 vCPUs (AMD EPYC), summing to 3.9 min.", "Together these used 17 vCPU-hours.", "These runs were for 3 cuts of its faces together."]}}